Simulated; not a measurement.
{"formula": "RhIrCuGa", "space_group": "F-43m", "property": "optical response and colour of a metal", "method": {"name": "r²SCAN", "program": "dft", "known_error": "In our tests on 21 metals, its reflectance near 633 nm missed the measured one by 4 percentage points in the median, but by 19 to 28 in copper, TiN and AuAl₂, and in an earlier test by 38 in VN."}, "notes": ["The spectrum is that of independent particles, without local fields or spin–orbit coupling. The free electrons' damping isn't calculated, but taken as 0.1 eV. The transitions between bands are smeared by 0.1 eV, and their lifetimes, which would smooth peaks and dips, are left out.", "A reflectance is a flat surface's at normal incidence, and the colour is that of its mirror reflection in daylight. They and ε are means over polarisations. The film is free-standing and has that mean ε, and the sunlight is AM1.5G. The sphere is far smaller than the wavelength, and a value for a range is a mean over photon energy. The dip is the lowest clear local minimum from 390 to 750 nm, and its place is only rough.", "r²SCAN puts the filled d bands of Cu too high, so any transitions from them begin too low, in a true metal by some tenths of an eV.", "The lowest plasmon is taken as the first energy at which ε₁ rises through zero with an ε₂ under 2, or under 5 if that zero is sharp. The strongest peak of energy loss can lie far higher. Over 8 eV ε₁ often grazes zero, so the plasmon can be many eV wide, and another zero could have counted. Its energy hasn't been tested against measurement."], "structure": {"cell": {"a": 5.955}, "sites": [["Rh", "4a", 0, 0, 0], ["Ir", "4b", 0.5, 0.5, 0.5], ["Cu", "4c", 0.25, 0.25, 0.25], ["Ga", "4d", 0.75, 0.75, 0.75]], "relaxed_in": "r²SCAN", "starting_structure": "a calculated one from the Alexandria database"}, "values": {"unscreened_plasma_energy_of_free_electrons_eV": 6.16, "lowest_plasmon_eV": 20.54, "interband_onset_eV": null, "reflectance_percent": {"450 nm": 49, "550 nm": 52, "633 nm": 53, "650 nm": 53}, "permittivity_at_633_nm": {"ε1": -0.98, "ε2": 18}, "dip_in_reflectance": {"wavelength_nm": 720, "reflectance_percent": 50}, "interband_ε2": {"0.5 eV": 34, "0.75 eV": 41, "1 eV": 27, "1.25 eV": 17, "1.5 eV": 13, "2 eV": 18, "3 eV": 13, "5 eV": 6.6}, "plasmonic_quality_−ε1/ε2_at_633_nm": 0.05, "colour_CIELAB": {"L*": 78, "a*": 1, "b*": 3, "C*": 3}, "sunlight_absorbed_by_an_opaque_piece_percent": 38, "daylight_through_a_10_nm_film_percent": 26, "absorption_of_a_small_sphere_in_water_um2_per_um3": {"400 to 700 nm": 17, "700 to 1350 nm": 6.7}, "mean_interband_ε2_from_800_to_2500_nm": 25}, "ground_state": {"method": "r²SCAN", "program": "dft", "energy_above_hull_meV_per_atom": 86, "magnetic_order": "none"}, "notes_on_the_results": {"notes": ["The mean ε₁ first rises through zero at 1.73 eV, but with an ε₂ of 16 that is too damped to count as a plasmon. The lowest zero that is sharp, or has little loss, is the plasmon at 20.54 eV.", "Up to 8 eV, the mean ε₂ of the transitions between bands has local peaks of 18 at 2.0 eV and 7.5 at 6.4 eV. It is already over 1 at 0.3 eV, the lowest energy that is looked at, so no onset is given. A clear window, in which it stays under 1 just above the plasmon, is looked for only where the plasmon lies under 5 eV.", "Between 0.5 and 5 eV, a small sphere of it in water absorbs with its most prominent peak at 1.60 eV, where its cross-section for each volume is 12 μm² per μm³ and ε is −3.6 + 14i. By 5 eV that cross-section has risen further, to 68. The sphere's plasmon needs ε₁ near −3.5 and a small ε₂."]}, "run_times": {"this_property": ["r²SCAN single point with independent-particle optics (4 atoms, 10×10×10 k-mesh, 62 bands, k·p interpolation between the k-points): 51 s on 4 vCPUs (Intel Xeon)."]}}